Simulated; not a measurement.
{"formula": "Hf3Ti3CoTe2", "space_group": "P-62m", "property": "magnetic moments under pressure", "method": {"name": "r²SCAN, from cells of slightly less and more volume with the shape and atoms relaxed, at 0 K", "program": "dft", "known_error": "In our tests of r²SCAN on three strongly magnetic metals, the net moment's fall with pressure was within 12% of the measured one in two of them, but three times too small in YFe₂, and in 29 crystals whose d ln m/d ln V was 1 or more, another meta-GGA found no magnetic order in half, and typically differed by a factor of two in the rest."}, "notes": ["The values leave out spin–orbit coupling."], "caution": "The crystal's structure or ground state is in some doubt; see the notes after the results.", "values": {"log_moment_slope_with_log_volume": 7.3, "hydrostatic_bulk_modulus_GPa": 131}, "structure": {"cell": {"a": 7.375, "c": 3.578}, "sites": [["Hf", "3f", 0.3936, 0, 0], ["Ti", "3g", 0.7691, 0, 0.5], ["Co", "1a", 0, 0, 0], ["Te", "2d", "1/3", "2/3", 0.5]], "relaxed_in": "r²SCAN", "starting_structure": "a calculated one from the Open Quantum Materials Database"}, "ground_state": {"method": "r²SCAN", "program": "dft", "energy_above_hull_meV_per_atom": 24, "magnetic_order": "antiferromagnetic", "kind_of_order_is_decided_in_this_method": false}, "notes_on_the_results": {"notes": ["With 2% less and more volume (steps of 0.02 in ln V), and the shape and atoms relaxed, in the same magnetic order, the pressure changes by +2.73 and −2.50 GPa, which is a bulk modulus of 131 GPa. Each 1% of volume changes a by 0.32% and c by 0.36%.", "The integral of the spin density's size, which is 0.09 μB per atom, changes by −16.51% when squeezed and by +12.67% when stretched, so d ln m/d ln V is 7.30.", "The remaining notes are on the crystal's structure and ground state.", "The magnetic order is undecided, since the lowest states are too close to rank with confidence. DFT often gives a metal weak moments that the real one lacks, so this one's may not be real."]}, "run_times": {"this_property": ["r²SCAN relaxation in a fixed cell, 6 runs (18 atoms, 245 k-points, spin-polarised): from 2.1 min (2 steps) to 3.7 min (4 steps) on 16 vCPUs (AMD EPYC), summing to 17 min."]}}